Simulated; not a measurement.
{"title": "H• breaking the Ge–Si back bond of (*Si)₂GeH₂, from the Ge side, on Si₀.₅Ge₀.₅(100)-(2×1), with one H on each dimer atom (after 1 H₂), at site 3", "sort": "a radical's attack on a back bond", "process": "chemical etching, by neutral molecules or atoms in a vacuum, with no ions, light or solvent", "equation": "(*Si)₂GeH₂ + H(g) → (*Si)GeH₃ + *Si•", "notation": "A star marks an atom that is bound to the rest of the solid, a dot a dangling bond, and (g) one molecule or atom in the gas.", "surface": "Si₀.₅Ge₀.₅(100)-(2×1), with one H on each dimer atom. The surface had already been through (*Si)₂(*SiH)GeH + H₂(g) → (*Si)₂GeH₂ + *SiH₂. Each earlier step gave the lowest such product that a search found, whatever its barrier.", "molecules": ["H, hydrogen atom"], "series": [{"series": "A radical breaks one of a surface atom's bonds (the etchant: H; the atom's end groups: H₂; the atom's bonds to the solid: 2; the atom that the radical attacks: the reacting one; the earlier steps: 1 × H₂; the kind of bond: one to the solid)", "what_changes": "the surface and its site, and where an atom has unlike bonds the one that breaks", "here": "Si₀.₅Ge₀.₅(100)-(2×1), with one H on each dimer atom; site 3; (*Si)₂GeH₂; bond to *Si (a back bond)"}, {"series": "A radical breaks one of a surface atom's bonds (the etchant: H; the surface: Si₀.₅Ge₀.₅(100)-(2×1), with one H on each dimer atom; the site: 3; the atom's end groups at first: H; the atom that the radical attacks: the reacting one; the kind of bond: one to the solid; the earlier steps' gas: H₂)", "what_changes": "the number of earlier steps on that atom, and where an atom has unlike bonds the one that breaks", "here": "1, (*Si)₂GeH₂, bond to *Si (a back bond)"}], "method": {"slab": "The slab was cut from the bulk crystal, with 7 atomic layers and an H-capped back. The lowest 2 layers and their H are held. For this record DFT relaxed all but the 32 held atoms of the slab's 82 (Ge₂₈Si₂₈H₂₆), in a periodic cell of 11.07 by 11.07 Å at 90° (1.22 nm²) that is 25 Å high.", "dft": "Plane-wave PAW DFT, with a cutoff of 510 eV (around which the plane waves fade out), a 2×2 mesh of k-points shifted from Γ by 0.5 and 0.5 of a step, Gaussian smearing of 0.01 eV and a dipole correction. Each gas is one molecule in a box, at the same cutoff. Structures were converged on r²SCAN+rVV10's own forces, to 0.03 eV/Å unless a doubt says otherwise, by our optimiser, in which a learned potential only chooses the next point. Each energy is then a single point with a search for lower electronic states, magnetic ones included. The values in HSE06-D3(BJ), rev-vdW-DF2 and RPBE are such single points on r²SCAN+rVV10's structures, and not those methods' own minima or saddles. RPBE has no dispersion term, so can put a state that dispersion binds, as it does a large adsorbed molecule, far too high.", "search": "Paths were searched with the potential PET-MAD (PET-MAD-S 1.6, learned from r²SCAN without spin), with D3(BJ) added. From 2 choices of reacting atoms it relaxed 80 poses with the bonds half made, tried to climb from 13 of them to saddles, and drove the bonds from 26 other starts, and found 0 paths. The lowest paths, if any, were then tried in DFT. A lower path, or another reaction altogether, may exist. Any barrier between the gas and the path's start wasn't searched for in DFT. Beside those counts, a second search from 31 new starts, with another learned potential, offered DFT no further path. Paths that begin after some other reaction were refused. The lowest product was also sought by a second search, from new starts. Products with no other broken bond were also sought from every side of the bond. The searches for paths gave DFT none of this step. In a further try DFT led the etchant to the bond along 5 open lines, which PET-MAD had helped to choose. On a line, one of the etchant's atoms was held near points 0.2 Å apart while the rest relaxed roughly, and was then let go. Saddles were sought freely from the humps of any line that ended as asked. Of 5 starts, 5 gave the step's new bonds with no other change, and none took the etchant to another atom or bond. The path that is given came from that try.", "clusters": "A value “on a cluster” is the slab's in HSE06-D3(BJ), plus the named method's less HSE06-D3(BJ)'s on H15GeSi5, which is cut from each structure around the reacting atoms, with H on its 11 cut bonds. A gas is its own cluster. Those runs are the DFT code's, all-electron and scalar-relativistic, with the functionals in x2c-TZVPPall with added diffuse functions, and with no counterpoise correction. CCSD(T) is on restricted Hartree–Fock orbitals, with a frozen core and frozen natural orbitals, in x2c-TZVPPall, and MP2 adds the step to x2c-QZVPPall with diffuse functions, without extrapolating. Whatever the cluster leaves out, such as most of a molecule's binding by dispersion, stays the hybrid's. As a test of the cut, the change from r²SCAN+rVV10 to HSE06-D3(BJ) in the reaction energy differs by 0.04 eV between cluster and slab, or 4% of that value.", "zero_point_terms": "They are harmonic, from the vibrations of 10 atoms at and around the reacting bonds, with all the others held.", "warnings": "The optimiser's points go through the program's interface for dynamics, which can warn of a trajectory's energy whenever the search jumps to an unrelated structure. A real change of electronic state at a given structure shows against its single point, and is then listed as a doubt."}, "known_errors": ["For five abstractions of H from silanes and germane by H or Br atoms in the gas, whose measured activation energies are 0.03 to 0.22 eV, r²SCAN+rVV10 and HSE06-D3(BJ) gave no barrier, and CCSD(T) on r²SCAN+rVV10's paths was 67% too low, so all missed our mark. The highest step of one atom's removal didn't predict the measured activation energies of eight whole etches of Si and SiO₂, and missed our mark. Three of those, all by halogens or their atoms, had a stage for which no path to a stable product was found, and the other five were off by 0.8 eV on average (about 80%).", "In a random 44 steps with a whole barrier, a harder search from another seed moved that by a mean 0.04 eV (3%), and lowered no highest saddle by over 0.05 eV, but in two it found only a barrier 0.3 or 0.5 eV (5 or 48%) higher. Of eight with a partial or stray path, it lowered one by 1.05 eV (75% of those barriers' mean). Of 11 with no barrier, it gave a saddle in one. ", "Energies are electronic ones, extrapolated to no smearing, with no zero-point, thermal or entropy terms and no spin–orbit coupling. They hold for this slab and coverage, and the slab's size wasn't varied for this case.", "A surface that earlier steps prepared may not be in its lowest form. "], "doubts": ["Semilocal DFT spreads an unpaired electron too widely, which usually lowers a radical's barriers, and can remove them.", "The alloy is one random arrangement, with each layer half Ge and every dimer Si–Ge, whereas Ge gathers at a real face."], "reacting_bonds": {"mechanism_searched": "The radical binds to the reacting Ge atom, and the bond parts. An attack on the bond's other atom is another step.", "site_and_mechanism": "directly", "bonds_to_form": ["Ge50–H83"], "bonds_to_break": ["Ge50–Si42"]}, "outcome": "No barrier was found along this path. DFT followed it to the reacted state. It starts 0.06 eV below the reactants apart, with the gas's nearest atom 2.7 Å from one of the surface's. The etchant was led in along one line, and was let go 2.0 Å from the atom at which it was aimed. From any point to a later one the energy rose by no more than 0.01 eV. A free etchant may well be drawn to another atom first.", "values": [{"quantity": "barrier from the path's start to its end", "definition": "No saddle was found, in r²SCAN+rVV10. The other methods didn't test that.", "eV": {"r²SCAN+rVV10": 0.0}}, {"quantity": "reaction energy", "definition": "The energy of the path's end less that of the reactants apart. It's negative where the step releases energy. The product is the minimum in which this path ends, and may not be the lowest.", "eV": {"r²SCAN+rVV10": -0.95, "CCSD(T) on a cluster": -0.89, "HSE06-D3(BJ)": -0.9, "rev-vdW-DF2": -1.05, "RPBE": -0.87, "ωB97M-V on a cluster": -0.92}, "agreement": "The slab's 3 methods with dispersion agree on the sign, and span 0.15 eV, or 16% of r²SCAN+rVV10's value. RPBE, without dispersion, has the same sign as r²SCAN+rVV10.", "zero_point_term_to_add_eV": {"r²SCAN+rVV10": 0.19}}], "notes": ["A separate search over sites and conformers found no product of this equation alone that lies more than 0.05 eV below this path's."], "states": {"about": "All of these are r²SCAN+rVV10's, unless a key names another method. An atom's number is its place in the cell, and a bonded neighbour is any atom within about 1.3 times the sum of the covalent radii, which at a saddle can be a mere contact. Energies count from the surface before the step, with any arriving gas far away. Stiff vibrations are the harmonic ones above 1300 cm⁻¹, of the atoms around the reacting bonds alone. Bader's charges are left out where their basins were doubtful, and on a slab with covalent bonds between like atoms, where their signs can mislead. Löwdin's are on another scale, and are too positive by the electrons that their orbitals miss, as their mean shows. Atoms' moments are Hirshfeld's. A slab's gap and edges are those of the whole thin slab at its k-points, surface states and underside included, so they aren't the material's own. Those points omit Γ, so they can overstate even the slab's gap, and serve only to compare states. The dipole is the whole cell's, and is positive where its positive end is on top.", "in_order": [{"state": "the surface before the step", "is": "a minimum", "lengths_Å": {"Ge50–Si42": 2.4}, "stiff_vibrations_per_cm": [2065, 2109, 2159], "bonded_neighbours_Å": {"Si42": "Si37 2.36, Si49 2.37, Si34 2.38, Ge50 2.40", "Ge50": "H81 1.53, H74 1.54, Si47 2.39, Si42 2.40"}, "loewdin_charges_e": {"Si42": 0.04, "Ge50": 0.12, "mean of all atoms": 0.03}, "gap_eV": {"r²SCAN+rVV10": 1.72, "HSE06-D3(BJ)": 2.12}, "band_edges_from_the_vacuum_eV": {"r²SCAN+rVV10": {"highest_filled": -5.07, "lowest_empty": -3.34}, "HSE06-D3(BJ)": {"highest_filled": -5.27, "lowest_empty": -3.15}}, "dipole_e_Å": 0.01}, {"state": "the arriving gas", "is": "an atom of H", "bonded_neighbours_Å": {"H83": "none"}, "loewdin_charges_e": {"H83": 0.0, "mean of all atoms": 0.0}, "moments_muB": {"molecule": 1.0, "H83": 1.0}}, {"state": "the path's start", "is": "no minimum, but the outer end of the line along which the etchant was led", "energy_eV": -0.06, "lengths_Å": {"Ge50–H83": 3.25, "Ge50–Si42": 2.4}}, {"state": "the path's end", "is": "a minimum", "energy_eV": -0.95, "lengths_Å": {"Ge50–H83": 1.54, "Ge50–Si42": 3.44}, "stiff_vibrations_per_cm": [2063, 2097, 2139, 2159], "bonded_neighbours_Å": {"Si42": "Si37 2.32, Si49 2.33, Si34 2.36", "Ge50": "H81 1.52, H74 1.53, H83 1.54, Si47 2.40", "H83": "Ge50 1.54"}, "loewdin_charges_e": {"Si42": 0.0, "Ge50": 0.23, "H83": -0.04, "mean of all atoms": 0.03}, "moments_muB": {"cell": 1.0, "Si42": 0.51}, "gap_eV": {"r²SCAN+rVV10": 0.88, "HSE06-D3(BJ)": 1.19}, "dipole_e_Å": -0.01}]}, "structures": {"about": "Positions in Å of the reacting groups and the atoms that hold them, with the vacuum along +z. The minima and saddles are r²SCAN+rVV10's. The slab is periodic in its plane, so two bonded atoms may be printed a cell apart.", "the path's start": "Si34 5.51 8.30 12.61; Si37 8.32 5.59 12.42; Si42 6.95 6.87 13.85; Si47 9.75 9.66 13.91; Si49 6.06 5.08 15.11; Ge50 8.22 8.38 15.22; H74 7.20 9.37 15.82; H81 8.88 7.67 16.40; H83 8.78 10.01 17.97", "the path's end": "Si34 5.52 8.31 12.60; Si37 8.33 5.55 12.38; Si42 6.91 6.79 13.75; Si47 9.75 9.71 13.98; Si49 6.08 5.08 15.11; Ge50 8.37 9.09 15.84; H74 6.88 9.20 15.50; H81 8.63 7.75 16.49; H83 8.65 10.19 16.88"}, "run_times": ["search for the lowest product with the learned potential PET-MAD and D3(BJ), 2 runs (82 to 83 atoms): 225 to 253 s each on 16 vCPUs (AMD EPYC, Intel Xeon).", "r²SCAN+rVV10 relaxation, with the learned potential PET-MAD choosing the steps, 11 runs (80 to 83 atoms): 28 to 655 s each on 16 vCPUs (AMD EPYC, Intel Xeon).", "r²SCAN+rVV10 single point, with a search for lower electronic states, 15 runs (80 to 83 atoms): 54 to 532 s each on 16 vCPUs (AMD EPYC, Intel Xeon).", "r²SCAN+rVV10 relaxation of a molecule in the DFT code, with the learned potential PET-MAD choosing the steps, 2 runs (1 to 2 atoms): 10 to 36 s each on 8 vCPUs (AMD EPYC).", "r²SCAN+rVV10 single point of a molecule in the DFT code, with a search for lower electronic states, 2 runs (1 to 2 atoms): 17 to 39 s each on 8 vCPUs (AMD EPYC).", "relaxations with the learned potential PET-MAD and D3(BJ) (82 atoms): 83 s on 8 vCPUs (AMD EPYC).", "search for the step's paths with the learned potential PET-MAD and D3(BJ), 2 runs (83 atoms): 306 to 1,896 s each on 16 vCPUs (AMD EPYC, Intel Xeon).", "starts for a second search with the learned potential PET-MAD and D3(BJ), 2 runs (83 atoms): 93 to 209 s each on 8 vCPUs (AMD EPYC, Intel Xeon).", "searches for saddles and their ends with a learned potential, and not DFT, 2 runs (83 atoms): 52 to 120 s each on one shared H100.", "rev-vdW-DF2 single point of a molecule in the DFT code, with a search for lower electronic states (1 atoms): 11 s on 8 vCPUs (AMD EPYC).", "RPBE single point of a molecule in the DFT code, with a search for lower electronic states (1 atoms): 8 s on 8 vCPUs (AMD EPYC).", "HSE06-D3(BJ) single point of a molecule in the DFT code, with a search for lower electronic states (1 atoms): 8 s on 8 vCPUs (AMD EPYC).", "rev-vdW-DF2 single point, with a search for lower electronic states, 5 runs (82 to 83 atoms): 54 to 367 s each on 16 vCPUs (AMD EPYC, Intel Xeon).", "RPBE single point, with a search for lower electronic states, 5 runs (82 to 83 atoms): 53 to 170 s each on 16 vCPUs (AMD EPYC, Intel Xeon).", "HSE06-D3(BJ) single point, with a search for lower electronic states, 4 runs (82 to 83 atoms): 15 to 19 s each on one H200.", "r²SCAN+rVV10 force constants by finite differences in the DFT code, 6 runs (82 to 83 atoms): 342 to 1,584 s each on 16 vCPUs (AMD EPYC, Intel Xeon).", "r²SCAN+rVV10 force constants by finite differences in the DFT code (1 atoms): 29 s on 8 vCPUs (AMD EPYC).", "r²SCAN+rVV10 search for saddles and their ends in the DFT code, with the learned potential PET-MAD choosing the steps (83 atoms): 502 s on 16 vCPUs (AMD EPYC).", "single points of a molecule or a capped cluster in HSE06-D3(BJ), ωB97M-V, r²SCAN+rVV10, in a triple-zeta basis, in the DFT code, 5 runs (1 to 28 atoms): 4 to 90 s each on 8 vCPUs (AMD EPYC, Intel Xeon).", "search for open lines to the bond with the learned potential PET-MAD and D3(BJ) (83 atoms): 365 s on 16 vCPUs (AMD EPYC).", "r²SCAN+rVV10 search for a direct attack in the DFT code, with the learned potential PET-MAD choosing the steps, 5 runs (83 atoms): 467 to 4,764 s each on 16 vCPUs (AMD EPYC, Intel Xeon).", "first guesses at the step's saddles with the learned potential PET-MAD and D3(BJ) (83 atoms): 260 s on 16 vCPUs (AMD EPYC).", "relaxations with a learned potential, and not DFT (83 atoms): 36 s on one shared H100.", "checks of the proposed structures with the learned potential PET-MAD and D3(BJ) (83 atoms): 22 s on 8 vCPUs (AMD EPYC).", "search for an intact product with the learned potential PET-MAD and D3(BJ) (83 atoms): 333 s on 16 vCPUs (AMD EPYC).", "HSE06-D3(BJ) single point, with a search for lower electronic states (83 atoms): 970 s on 16 vCPUs (Intel Xeon).", "CCSD(T) of a molecule or a capped cluster in a triple-zeta basis, with MP2 in a quadruple-zeta one, in the DFT code, 2 runs (20 to 21 atoms): 74 to 393 s each on 16 vCPUs (AMD EPYC, Intel Xeon).", "CCSD(T) of a molecule or a capped cluster in a triple-zeta basis, with MP2 in a quadruple-zeta one, in the DFT code (1 atoms): 3 s on 8 vCPUs (AMD EPYC)."]}